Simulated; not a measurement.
{"series": "Wet etching by HF, with no further water molecules: Si–H, with H or SiH₃ on the centre", "what_changes": "the number of SiH₃ groups on the centre", "about": "These values are gathered from the members' own records, and the series may have further members that aren't given here. A pair of members is compared in the methods that have both. The methods disagree on it if two put it in opposite orders, each by more than any stated margin, and it's otherwise too close to tell if one is within that margin. Signs are counted likewise. A percentage is null where the mean size is within the margin. Agreement between methods doesn't show that they're right.", "quantities": [{"quantity": "the free-energy barrier at 25 °C, in kJ/mol, as the largest rise from the separate reactants, their complex or an intermediate", "methods_and_checks": ["Each cluster is a free molecule, whose name gives the bond that breaks after a dash, or as atoms 1 and 2 of its SMILES, and one step's rate isn't a film's etch rate. The functionals' values are def2-TZVPD single points by PySCF 2.15.1, in SMD water unless another continuum is named, on B3LYP-D4's structures, which a learned potential proposed, and with B3LYP-D4's vibrations. Any CCSD(T) is Psi4 1.11's DLPNO, with MP2's correction to the basis limit and ωB97M-V's solvation. The separate reactants are the cluster alone, and the etchant with its waters, each at 1 mol/L but for water, which is pure. Every method's barrier is along the path whose top is the lowest found by ωB97M-V, though it may start from a minimum beside that path, and every method's highest free energy is on that same path, which needn't be the lowest by the other methods. These calculations missed their check against measurements. ωB97M-V's barriers are 13 kJ/mol (17%) off on average for molecules in water, and order 49 of 53 clearly different pairs rightly, but its differences are about as far off as the measured ones are large. Against films' etch rates it's 27 kJ/mol (30%) off for Si, Ge and their compounds, and 44 (54%) too low for metals' oxides. It orders only 24 of 35 clear pairs of films rightly, and wrongly makes nitride faster than silica in dilute HF, and Ge slower than Si in H₂O₂."], "members": [{"member": "SiH(SiH₃)₂–H", "note": "Direct.", "ωB97M-V": 169.2, "PBE0-D3(BJ)": 168.7, "r²SCAN-D4": 157.4, "LC-ωPBE-D3(BJ)": 171.4, "CCSD(T)": 183.0, "ωB97M-V in C-PCM": 172.4}, {"member": "Si(SiH₃)₃–H", "note": "Direct.", "ωB97M-V": 175.8, "PBE0-D3(BJ)": 174.8, "r²SCAN-D4": 162.8, "LC-ωPBE-D3(BJ)": 179.1, "CCSD(T)": 190.5, "ωB97M-V in C-PCM": 179.3}], "agreement": {"margin": 4.0, "all methods": {"on_each_member's_sign": {"agree": 2, "disagree": 0}, "on_each_pair's_order": {"agree": 1, "disagree": 0}}, "PBE0-D3(BJ) against ωB97M-V": {"on_each_member's_sign": {"agree": 2, "disagree": 0}, "on_each_pair's_order": {"agree": 1, "disagree": 0}, "mean_difference": -0.75, "mean_absolute_difference_as_percent_of_the_mean_size": 0.4, "mean_absolute_difference_in_changes_between_members_as_percent_of_their_mean_size": 7.6}, "r²SCAN-D4 against ωB97M-V": {"on_each_member's_sign": {"agree": 2, "disagree": 0}, "on_each_pair's_order": {"agree": 1, "disagree": 0}, "mean_difference": -12.4, "mean_absolute_difference_as_percent_of_the_mean_size": 7.2, "mean_absolute_difference_in_changes_between_members_as_percent_of_their_mean_size": 18.2}, "LC-ωPBE-D3(BJ) against ωB97M-V": {"on_each_member's_sign": {"agree": 2, "disagree": 0}, "on_each_pair's_order": {"agree": 1, "disagree": 0}, "mean_difference": 2.75, "mean_absolute_difference_as_percent_of_the_mean_size": 1.6, "mean_absolute_difference_in_changes_between_members_as_percent_of_their_mean_size": 16.7}, "CCSD(T) against ωB97M-V": {"on_each_member's_sign": {"agree": 2, "disagree": 0}, "on_each_pair's_order": {"agree": 1, "disagree": 0}, "mean_difference": 14.2, "mean_absolute_difference_as_percent_of_the_mean_size": 8.3, "mean_absolute_difference_in_changes_between_members_as_percent_of_their_mean_size": 13.6}, "ωB97M-V in C-PCM against ωB97M-V": {"on_each_member's_sign": {"agree": 2, "disagree": 0}, "on_each_pair's_order": {"agree": 1, "disagree": 0}, "mean_difference": 3.35, "mean_absolute_difference_as_percent_of_the_mean_size": 1.9, "mean_absolute_difference_in_changes_between_members_as_percent_of_their_mean_size": 4.5}}}, {"quantity": "the path's highest free energy above the separate reactants at 25 °C, in kJ/mol", "methods_and_checks": ["Each cluster is a free molecule, whose name gives the bond that breaks after a dash, or as atoms 1 and 2 of its SMILES, and one step's rate isn't a film's etch rate. The functionals' values are def2-TZVPD single points by PySCF 2.15.1, in SMD water unless another continuum is named, on B3LYP-D4's structures, which a learned potential proposed, and with B3LYP-D4's vibrations. Any CCSD(T) is Psi4 1.11's DLPNO, with MP2's correction to the basis limit and ωB97M-V's solvation. The separate reactants are the cluster alone, and the etchant with its waters, each at 1 mol/L but for water, which is pure. Every method's barrier is along the path whose top is the lowest found by ωB97M-V, though it may start from a minimum beside that path, and every method's highest free energy is on that same path, which needn't be the lowest by the other methods. These calculations missed their check against measurements. ωB97M-V's barriers are 13 kJ/mol (17%) off on average for molecules in water, and order 49 of 53 clearly different pairs rightly, but its differences are about as far off as the measured ones are large. Against films' etch rates it's 27 kJ/mol (30%) off for Si, Ge and their compounds, and 44 (54%) too low for metals' oxides. It orders only 24 of 35 clear pairs of films rightly, and wrongly makes nitride faster than silica in dilute HF, and Ge slower than Si in H₂O₂."], "members": [{"member": "SiH(SiH₃)₂–H", "ωB97M-V": 169.2, "PBE0-D3(BJ)": 168.7, "r²SCAN-D4": 157.4, "LC-ωPBE-D3(BJ)": 171.4, "CCSD(T)": 183.0, "ωB97M-V in C-PCM": 172.4}, {"member": "Si(SiH₃)₃–H", "ωB97M-V": 175.8, "PBE0-D3(BJ)": 174.8, "r²SCAN-D4": 162.8, "LC-ωPBE-D3(BJ)": 179.1, "CCSD(T)": 190.5, "ωB97M-V in C-PCM": 179.3}], "agreement": {"margin": 4.0, "all methods": {"on_each_member's_sign": {"agree": 2, "disagree": 0}, "on_each_pair's_order": {"agree": 1, "disagree": 0}}, "PBE0-D3(BJ) against ωB97M-V": {"on_each_member's_sign": {"agree": 2, "disagree": 0}, "on_each_pair's_order": {"agree": 1, "disagree": 0}, "mean_difference": -0.75, "mean_absolute_difference_as_percent_of_the_mean_size": 0.4, "mean_absolute_difference_in_changes_between_members_as_percent_of_their_mean_size": 7.6}, "r²SCAN-D4 against ωB97M-V": {"on_each_member's_sign": {"agree": 2, "disagree": 0}, "on_each_pair's_order": {"agree": 1, "disagree": 0}, "mean_difference": -12.4, "mean_absolute_difference_as_percent_of_the_mean_size": 7.2, "mean_absolute_difference_in_changes_between_members_as_percent_of_their_mean_size": 18.2}, "LC-ωPBE-D3(BJ) against ωB97M-V": {"on_each_member's_sign": {"agree": 2, "disagree": 0}, "on_each_pair's_order": {"agree": 1, "disagree": 0}, "mean_difference": 2.75, "mean_absolute_difference_as_percent_of_the_mean_size": 1.6, "mean_absolute_difference_in_changes_between_members_as_percent_of_their_mean_size": 16.7}, "CCSD(T) against ωB97M-V": {"on_each_member's_sign": {"agree": 2, "disagree": 0}, "on_each_pair's_order": {"agree": 1, "disagree": 0}, "mean_difference": 14.2, "mean_absolute_difference_as_percent_of_the_mean_size": 8.3, "mean_absolute_difference_in_changes_between_members_as_percent_of_their_mean_size": 13.6}, "ωB97M-V in C-PCM against ωB97M-V": {"on_each_member's_sign": {"agree": 2, "disagree": 0}, "on_each_pair's_order": {"agree": 1, "disagree": 0}, "mean_difference": 3.35, "mean_absolute_difference_as_percent_of_the_mean_size": 1.9, "mean_absolute_difference_in_changes_between_members_as_percent_of_their_mean_size": 4.5}}}, {"quantity": "the free energy of the whole reaction with the neutral reagent, between separate molecules with no explicit water at 25 °C, in kJ/mol", "methods_and_checks": ["Each cluster is a free molecule, whose name gives the bond that breaks after a dash, or as atoms 1 and 2 of its SMILES, and one step's rate isn't a film's etch rate. The functionals' values are def2-TZVPD single points by PySCF 2.15.1, in SMD water unless another continuum is named, on B3LYP-D4's structures, which a learned potential proposed, and with B3LYP-D4's vibrations. Any CCSD(T) is Psi4 1.11's DLPNO, with MP2's correction to the basis limit and ωB97M-V's solvation. The separate reactants are the cluster alone, and the etchant with its waters, each at 1 mol/L but for water, which is pure.", "Against eight measured equilibria, ωB97M-V's net reactions are 28 kJ/mol (109%) too favourable for the four in which HF replaces a borate's OH, and 6 (47%) off on average for the rest.", "Against the NBS tables (Wagman et al., J. Phys. Chem. Ref. Data 11, Suppl. 2, 1982), ωB97M-V in SMD hydrates a lone HF 14 kJ/mol (43%) too weakly, and a water 4 kJ/mol (16%) too strongly, which by itself makes the side with HF too high."], "members": [{"member": "SiH(SiH₃)₂–H", "ωB97M-V": -73.3, "PBE0-D3(BJ)": -63.7, "r²SCAN-D4": -78.0, "LC-ωPBE-D3(BJ)": -67.9, "CCSD(T)": -70.8, "ωB97M-V in C-PCM": -77.9}, {"member": "Si(SiH₃)₃–H", "ωB97M-V": -65.8, "PBE0-D3(BJ)": -56.1, "r²SCAN-D4": -70.6, "LC-ωPBE-D3(BJ)": -60.0, "CCSD(T)": -62.2, "ωB97M-V in C-PCM": -70.2}], "agreement": {"margin": 4.0, "all methods": {"on_each_member's_sign": {"agree": 2, "disagree": 0}, "on_each_pair's_order": {"agree": 1, "disagree": 0}}, "PBE0-D3(BJ) against ωB97M-V": {"on_each_member's_sign": {"agree": 2, "disagree": 0}, "on_each_pair's_order": {"agree": 1, "disagree": 0}, "mean_difference": 9.65, "mean_absolute_difference_as_percent_of_the_mean_size": 13.9, "mean_absolute_difference_in_changes_between_members_as_percent_of_their_mean_size": 1.3}, "r²SCAN-D4 against ωB97M-V": {"on_each_member's_sign": {"agree": 2, "disagree": 0}, "on_each_pair's_order": {"agree": 1, "disagree": 0}, "mean_difference": -4.75, "mean_absolute_difference_as_percent_of_the_mean_size": 6.8, "mean_absolute_difference_in_changes_between_members_as_percent_of_their_mean_size": 1.3}, "LC-ωPBE-D3(BJ) against ωB97M-V": {"on_each_member's_sign": {"agree": 2, "disagree": 0}, "on_each_pair's_order": {"agree": 1, "disagree": 0}, "mean_difference": 5.6, "mean_absolute_difference_as_percent_of_the_mean_size": 8.1, "mean_absolute_difference_in_changes_between_members_as_percent_of_their_mean_size": 5.3}, "CCSD(T) against ωB97M-V": {"on_each_member's_sign": {"agree": 2, "disagree": 0}, "on_each_pair's_order": {"agree": 1, "disagree": 0}, "mean_difference": 3.05, "mean_absolute_difference_as_percent_of_the_mean_size": 4.4, "mean_absolute_difference_in_changes_between_members_as_percent_of_their_mean_size": 14.7}, "ωB97M-V in C-PCM against ωB97M-V": {"on_each_member's_sign": {"agree": 2, "disagree": 0}, "on_each_pair's_order": {"agree": 1, "disagree": 0}, "mean_difference": -4.5, "mean_absolute_difference_as_percent_of_the_mean_size": 6.5, "mean_absolute_difference_in_changes_between_members_as_percent_of_their_mean_size": 2.7}}}]}